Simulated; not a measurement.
{"formula": "MnMoO4", "space_group": "P2/c", "property": "the electronic and static permittivities, Born charges and optical vibrations at Γ", "method": {"name": "the dielectric response, starting from the crystal as relaxed in revPBE+D3", "program": "our DFT code", "run_in": "revPBE+D3", "as_run": ["Our DFT code calculated the response to a field and the vibrations at Γ by perturbation theory in revPBE+D3, for the relaxed crystal, in its magnetic order."], "by_quantity": ["birefringence: revPBE+D3, of the electrons alone, at long wavelengths; in size", "refractive index: revPBE+D3, of the electrons alone, at long wavelengths"], "in_general": "Perturbation theory gives the electronic permittivity and, except in most magnets, the Born charges. Where it can't take the ground state's functional, another stands in. Harmonic vibrations give the ions' part. Against measurements, r²SCAN's electronic permittivity was typically 5% off (HSE06's 2%), at worst 31% high or 66% low, and the top frequency 3%. Across 120 crystals, r²SCAN's static permittivity was typically 4% off below 20, and 21% above. Our DFT code gives the electrons' response and force constants. A repeat uses VASP. Our own scripts take slopes where runs give only forces or Berry phases, impose symmetry and sum rules, find the modes, and apply Gonze and Lee's formulas.", "caveats": ["In our tests r²SCAN's ε∞ was 7% above measurement in GaAs, but 29% in Cu₂O, whose band edge has d states.", "This is the dense wolframite form. The usual form is in C2/m, and is calculated apart."]}, "notes": ["Our DFT code calculated the response to a field and the vibrations at Γ by perturbation theory in revPBE+D3, for the relaxed crystal, in its magnetic order."], "caution": "Some of these results are doubtful; see the notes after them.", "structure": {"cell": {"a": 4.701, "b": 5.729, "c": 4.954, "beta": 90.58}, "sites": [["Mn", "2e", 0, 0.181, 0.25], ["Mo", "2f", 0.5, 0.6838, 0.25], ["O", "4g", 0.2425, 0.1217, 0.5957], ["O", "4g", 0.2792, 0.3933, 0.0595]], "relaxed_in": "revPBE+D3", "starting_structure": "a calculated one from the Materials Project"}, "values": {"electronic_permittivity": 13.18, "static_permittivity": 26.3, "refractive_index": 3.63, "birefringence": 0.886, "lowest_optical_vibration_at_Γ_in_cm⁻¹": 112, "highest_vibration_at_Γ_without_the_longitudinal_shift_in_cm⁻¹": 734, "highest_vibration_at_Γ_with_the_longitudinal_shift_in_cm⁻¹": 744}, "notes_on_the_results": {"notes": ["Electronic permittivity ε∞, with the ions held: 9.96 along b, and from 13.24 to 16.33 in the plane of a and c, with a mean of 13.18. Well below the gap and above the vibrations, the mean gives a refractive index of 3.630, and the birefringence is 0.886. In revPBE+D3, whose gaps are usually too narrow, the least direct gap is only 0.85 eV, so the index and the figures that follow from it may be too large. In our tests r²SCAN's ε∞ was 7% above measurement in GaAs, but 29% in Cu₂O, whose band edge has d states.", "Born charges in e, as means over directions: Mn +2.64 (principal values +2.33, +2.36 and +3.24), Mo +6.68 (principal values +5.63, +6.05 and +8.36), O1 −2.02 (principal values −3.79, −1.33 and −0.93), O2 −2.64 (principal values −4.37, −2.61 and −0.94).", "Static permittivity, with the ions free and the cell held: 18.1 along b, and from 27.8 to 33.1 in the plane of a and c, with a mean of 26.3. Of the 13.1 that the ions add to the mean, 2.52 comes from the vibration at 240 cm⁻¹ (kinetic energy 68% O and 29% Mo), 2.09 from that at 511 cm⁻¹ (82% O and 18% Mo) and 1.78 from that at 264 cm⁻¹ (72% O, 16% Mo and 12% Mn). The lowest vibration that adds 0.1 or more is at 161 cm⁻¹ (61% O and 34% Mn), and adds 1.14. The polar vibrations' mean frequency, weighted by what each adds and taken over inverse squares, is 262 cm⁻¹.", "Optical vibrations at Γ, without the longitudinal shift, run from 112 to 734 cm⁻¹, and number 33. The lowest one's kinetic energy is 66% Mo, 22% Mn and 12% O, and the highest one's 90% O. With the field that a long polar wave brings, the highest frequency in any direction is 744 cm⁻¹, and that vibration's kinetic energy is 79% O and 21% Mo."], "on_the_method": {"caveats": ["In revPBE+D3, whose gaps are usually too narrow, the least direct gap is only 0.85 eV, so the index and the figures that follow from it may be too large.", "D3's coefficients change steeply with this crystal's size, which may have given it a false cell, energy, modulus or magnetic order."]}}, "run_times": {"this_calculation": ["Our DFT code, revPBE+D3 DFPT Γ-point phonons, permittivity and Born charges with their ground state (24 atoms, 90 k-points, 480-point k-mesh for the field's response in a reduced basis, spin-polarised): 31 min on 16 vCPUs (Intel Xeon)."]}}